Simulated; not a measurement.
{"formula": "(O2)Bi2F6", "space_group": "Cmce", "property": "orbital make-up of the electronic states", "method": {"name": "r²SCAN+rVV10, with Löwdin's projections of the states", "program": "our DFT code", "known_error": "In our tests on 61 crystals, our DFT code and VASP agreed within 0.05 eV on a centre and 1 point on a share nine times in ten, but another choice of orbitals often changes a share by 10 to 60% of itself, and typically moves a centre by 0.1 eV, or by 0.3 for an early metal's d and 0.7 for a metal's p."}, "notes": ["Our DFT code projects the states on free atoms' orbitals, made orthogonal by Löwdin's method, and our own script averages over energy, so counts and shares are approximate.", "A shell's centre is the mean energy of the middle 80% of its filled states, over all its element's atoms, and its marks are the means around their 10% and 90% points. Its count includes its share of the bonds, so a formally empty shell has one too.", "What a shell has below the lowest energy that is counted, as in the 2s bands of N, O and F, is left out, so its count can be short.", "Energies are from the valence-band top, and states are counted down to −12 eV, or −17 for Bi 6s. A shell may have gaps between its marks, so its centre is a mean and needn't be a level. Weight in a distant band can pull a mark far out, and the centre too.", "The shares of the highest filled and the lowest empty state are means over any states that are degenerate with them. Those within 0.3 eV can differ, since a flatter band nearby can outweigh that state.", "The rest of the states lies in shells that aren't named, such as most elements' outer s, or in no orbital, as between the atoms.", "These states are calculated without spin–orbit coupling, which would split Bi 6p.", "The remaining notes are on the crystal's structure and ground state.", "Where the moments lie on non-metals, the gap in r²SCAN+rVV10 can be far narrower than a hybrid functional's.", "r²SCAN+rVV10 can choose the wrong magnetic order, or give one to a crystal that really has none."], "values": {"filled_shells": {"Bi 6s": {"electrons_per_atom": 1.8, "centre_eV": -7.0, "lower_mark_eV": -9.2, "upper_mark_eV": -0.7}, "Bi 6p": {"electrons_per_atom": 1.0, "centre_eV": -3.46, "lower_mark_eV": -5.1, "upper_mark_eV": -1.1}, "O 2p": {"electrons_per_atom": 3.7, "centre_eV": -5.0, "lower_mark_eV": -7.5, "upper_mark_eV": -0.3}, "F 2p": {"electrons_per_atom": 5.6, "centre_eV": -2.39, "lower_mark_eV": -4.4, "upper_mark_eV": -1.2}}, "shares_within_0.3_eV_of_the_valence_band_top_percent": {"O 2p": 68, "F 2p": 21, "Bi 6s": 8, "Bi 6p": 2, "the rest": 1}, "shares_within_0.3_eV_of_the_conduction_band_bottom_percent": {"O 2p": 89, "Bi 6p": 5, "F 2p": 3, "Bi 6s": 1, "the rest": 2}, "shares_of_the_highest_filled_state_percent": {"O 2p": 39, "F 2p": 37, "Bi 6s": 19, "Bi 6p": 4, "the rest": 1}, "shares_of_the_lowest_empty_state_percent": {"O 2p": 88, "Bi 6p": 7, "F 2p": 3, "Bi 6s": 1, "the rest": 2}}, "structure": {"cell": {"a": 8.729, "b": 9.365, "c": 7.394}, "sites": [["Bi", "8e", 0.25, 0.1912, 0.25], ["O", "8f", 0, 0.0178, 0.0779], ["F", "8f", 0, 0.2375, 0.303], ["F", "16g", 0.2169, 0.1311, 0.5764]], "relaxed_in": "r²SCAN+rVV10", "starting_structure": "a calculated one from the Alexandria database"}, "ground_state": {"method": "r²SCAN+rVV10", "program": "our DFT code", "energy_above_hull_meV_per_atom": 107, "magnetic_order": "antiferromagnetic"}, "notes_on_the_results": {"notes": ["The remaining notes are on the crystal's structure and ground state.", "The crystal's relaxation began in space group P2_1/c with 20 atoms in the primitive cell, and ended within 0.03 Å of the higher symmetry of space group Cmce."]}, "run_times": {"this_property": ["Our DFT code, r²SCAN+rVV10 single point with density of states (20 atoms, 4×4×4 k-mesh, 648-point k-mesh for the density of states, spin-polarised): 1.8 min on 16 vCPUs (AMD EPYC)."]}}